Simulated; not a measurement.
{"formula": "BaNdFe2O5", "space_group": "Pmma", "property": "band gap and magnetic moments under pressure", "method": {"name": "r²SCAN+U (U = 2.5 eV on Fe), from cells of slightly less and more volume with the shape and atoms relaxed, at 0 K", "program": "our DFT code", "known_error": "In our tests of r²SCAN on nine mostly stiff crystals without moments, the gap's dE/d ln V was on average 1.0 eV from the measured one and its dE/dP 7 meV per GPa, though a soft crystal's error per GPa can be many times that, and those tests say nothing of a magnet's slopes; none of those tests used our PAW files with 4f in the core."}, "notes": ["With 4f held in the core, the band edges are those of the other electrons, and the real crystal may have a 4f level between them.", "The remaining notes are on the crystal's structure and ground state.", "A measured crystal that otherwise matches it is reported with a distortion to a lower symmetry, which the calculated one lacks.", "Nd is calculated as trivalent, with its 4f electrons held in the core, so their moment and levels are left out. Its PAW file is pslibrary's, regenerated with an added f projector that was set by agreement with VASP.", "In our tests on oxides, the gap in r²SCAN with a U missed measured ones by 0.5 eV on average, and was about as often too wide as too narrow.", "r²SCAN+U can choose the wrong magnetic order, or give one to a crystal that really has none."], "caution": "The crystal's structure or ground state is in some doubt; see the notes after the results.", "structure": {"cell": {"a": 8.189, "b": 3.89, "c": 7.67}, "sites": [["Ba", "2a", 0, 0, 0], ["Nd", "2c", 0, 0, 0.5], ["Fe", "2f", 0.25, 0.5, 0.2489], ["Fe", "2f", 0.25, 0.5, 0.7366], ["O", "2e", 0.25, 0, 0.3072], ["O", "2e", 0.25, 0, 0.6866], ["O", "2f", 0.25, 0.5, 0.004], ["O", "4j", 0.0137, 0.5, 0.3021]], "relaxed_in": "r²SCAN+U (U = 2.5 eV on Fe)", "starting_structure": "a measured one from the Crystallography Open Database"}, "values": {"gap_slope_with_pressure_meV_per_GPa": -23.0, "gap_slope_with_log_volume_eV": 3.05, "least_direct_gap_slope_with_log_volume_eV": 3.2, "log_moment_slope_with_log_volume": 0.17, "hydrostatic_bulk_modulus_GPa": 133}, "ground_state": {"method": "r²SCAN+U", "program": "our DFT code", "energy_above_hull_meV_per_atom": 2, "band_gap_eV": 1.24, "magnetic_order_without_4f_moments": "antiferromagnetic"}, "notes_on_the_results": {"notes": ["With 2% less and more volume (steps of 0.02 in ln V), and the shape and atoms relaxed, in the same magnetic order, the pressure changes by +2.76 and −2.55 GPa, which is a bulk modulus of 133 GPa. Each 1% of volume changes a by 0.29%, b by 0.22% and c by 0.49%.", "The r²SCAN+U gap changes by −60 meV when squeezed and by +62 meV when stretched, so dE/d ln V is 3.05 eV and dE/dP is −23.0 meV per GPa.", "The least direct gap changes by −63 meV when squeezed and by +65 meV when stretched, so its dE/d ln V is 3.20 eV and its dE/dP is −24.1 meV per GPa.", "The integral of the spin density's size, which is 0.92 μB per atom, changes by −0.34% when squeezed and by +0.32% when stretched, so d ln m/d ln V is 0.17.", "The remaining notes are on the crystal's structure and ground state.", "The crystal's relaxation began in space group Pmc2_1 with 18 atoms in the primitive cell, and ended within 0.03 Å of the higher symmetry of space group Pmma.", "The lowest calculated mixture of competing phases rests on the fitted energy of Fe, with which that metal's compounds are usually off by 0.1 eV for each of its atoms, and seldom by over 0.3. Alloys and other metal-rich compounds of Fe are left out in r²SCAN+U, and one of them might lower the mixture."]}, "run_times": {"this_property": ["Our DFT code, r²SCAN+U relaxation in a fixed cell, 6 runs (36 atoms, 96 k-points, spin-polarised): from 56 s (1 step) to 4.5 min (8 steps) on 16 vCPUs (AMD EPYC), summing to 15 min.", "Our DFT code, r²SCAN+U single point with band energies, 3 runs (36 atoms, 96 k-points, bands at 41 k-points, spin-polarised): 54 to 66 s each on 16 vCPUs (AMD EPYC), summing to 3.1 min.", "Together these used 4.9 vCPU-hours."]}}